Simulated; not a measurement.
{"step": "CCHCHCCCO* → CCHCHCC* + CO*", "face": "Mo(111)", "about": "Part of a network of reactions for the thermal atomic layer deposition of Mo on itself. The slab was cut from the crystal at rev-vdW-DF2's lattice (a = 3.149 Å), and is 9.7 Å thick, with its lowest 50% of atoms held. In rev-vdW-DF2 its surface energy is 8% above that of the lowest face that was tried, (110). In rev-vdW-DF2's tests of this slab with Cl, CO and an adatom, a finer k-mesh than the energies' moved an energy of adsorption by up to 0.03 eV (1.5%), a wider cell (where the site was the same) by 0.010 eV (0.6%), and more held layers by 0.06 eV (3.7%), where the percentages are of those energies' mean size.", "method": "Plane-wave PAW DFT in our DFT code. rev-vdW-DF2 made the structures and vibrations, from starts that learned potentials proposed, and r²SCAN+rVV10, optB88-vdW and RPBE are single points on those structures. optB88-vdW is close kin to rev-vdW-DF2, so their agreement shows little, and RPBE has no dispersion, so it binds large fragments too weakly. A star marks what is adsorbed. Each fragment is alone in its cell on a clean face, where a film that grows is crowded and rough. Energies are electronic, with no zero-point energy unless they say so. The slab is Mo84, with its lowest 42 atoms held, in a cell of 1.20 nm² by 25 Å, with a dipole correction. Its k-mesh is 2×2 shifted for structures and 3×3 shifted for energies, which are extrapolated from a Gaussian smearing of 0.2 eV. Each energy had a search for lower electronic states. rev-vdW-DF2's also tested for a magnet, and the other methods have spin only where it found one. Wavenumbers are with the slab held still, so by the reduced mass the stretch of a bond to one of its atoms is too low, by up to about half where that atom is much the lighter. Reactants and products are each at their lowest found, and apart, from runs that aren't among those timed here. Atoms count as bonded within 1.22 times the sum of their covalent radii plus 0.1 Å, and hollows of different stacking aren't told apart.", "search": "The learned potential PET-MAD began 18 scans and 40 guesses with the bonds half made, and refined the lowest, which it also tried at 24 other places. Another learned potential climbed from 32 copies of the lowest tops. DFT tried 2 of the lowest paths, and a lower one may exist. Moves between sites and conformers are taken to be faster than the step. One calculator jumped between all these structures, which is the likely cause of any warning on its trajectory's energy.", "known_errors": ["Against 15 barriers of small molecules on Ru, Rh, Ir and NiAl, derived from measurements (three are those of functionals that match molecular beams, one of them RPBE), the mean absolute error was 0.41 eV (46% of the mean size) in rev-vdW-DF2, 0.50 (55%) in r²SCAN+rVV10, 0.35 (39%) in optB88-vdW and 0.16 (18%) in RPBE. On average rev-vdW-DF2 put the 7 from the gas 0.56 eV (77%) too low, the 5 splittings on the surface 0.29 eV (31%) too low and the 3 recombinations 0.28 eV (22%) too high. In rev-vdW-DF2, 29 differences between them of over 0.2 eV (0.87 on average) were 58% off, and 86% had the right sign. So rev-vdW-DF2 missed our pass mark (0.2 eV and 25%, with differences under 50% off and 85% right in sign). RPBE met it. Trends between faces are barely tested. No measured case had a halogen, a precursor or a large ligand, or was on Mo or a silicide.", "A random 162 steps were searched again on PET-MAD alone, about three times as hard and from another seed. In rev-vdW-DF2 its top was over 0.1 eV lower (about 14% of a typical barrier) in 24, and that much higher in 11. Only 10 of the lower ones were converged saddles that lead to the products, and those were at most 0.5 eV lower.", "As a test of the program alone, VASP made r²SCAN+rVV10 single points on the same structures for 1099 steps of smaller fragments without spin. Its barriers differed from our DFT code's by a mean 0.004 eV (0.6% of their mean size), and by at most 0.03."], "outcome": "The top is a saddle that was converged on DFT's forces, with a negative curvature along its mode. DFT relaxations from its two sides gave the structures before and after it. Those could stop at 0.05 eV/Å, so either may be a shelf and no true minimum.", "top_above_the_reactants_eV": {"rev-vdW-DF2": 0.67, "r²SCAN+rVV10": 0.7, "optB88-vdW": 0.65, "RPBE": 0.62, "range": "0.08 eV, 12% of their mean size (0.05 eV without RPBE)"}, "reaction_energy_eV": {"rev-vdW-DF2": -0.25, "r²SCAN+rVV10": -0.17, "optB88-vdW": -0.24, "RPBE": -0.24, "range": "0.08 eV, 36% of their mean size (0.08 eV without RPBE)", "signs": "agree"}, "rates": {"about": "By transition-state theory, at kT/h over the highest in free energy of the top and the two sides, with no tunnelling, diffusion or count of equivalent paths. Where two fragments meet, a constant is per site, and is to be multiplied by both coverages. The adsorbate's atoms vibrate harmonically on a rigid slab, with imaginary modes and those under 50 cm⁻¹ raised to that, which understates the entropy of what is loosely bound.", "°C": [200, 300, 400], "forward": {"rev-vdW-DF2_zero_point_change_to_the_top_eV": -0.05, "rev-vdW-DF2_prefactor_over_the_top_at_300_°C_per_s": "1.3e+13", "log10_rate_constant_per_s": {"rev-vdW-DF2": [6.5, 7.7, 8.6], "r²SCAN+rVV10": [6.2, 7.4, 8.3], "optB88-vdW": [6.7, 7.9, 8.7], "RPBE": [7.1, 8.2, 9.0], "range": [0.9, 0.8, 0.7], "range_without_RPBE": [0.5, 0.5, 0.4]}}, "backward": {"rev-vdW-DF2_zero_point_change_to_the_top_eV": 0.0, "rev-vdW-DF2_prefactor_over_the_top_at_300_°C_per_s": "4.0e+12", "log10_rate_constant_per_s": {"rev-vdW-DF2": [2.9, 4.6, 5.8], "r²SCAN+rVV10": [3.3, 5.0, 6.1], "optB88-vdW": [3.2, 4.8, 6.0], "RPBE": [3.5, 5.1, 6.2], "range": [0.6, 0.5, 0.4], "range_without_RPBE": [0.4, 0.4, 0.3]}}}, "in_rev-vdW-DF2": {"apart": {"CCHCHCCCO*": "C to 4 Mo (×2); C to 1 Mo; C to 2 Mo (×2); C to 3 Mo; O to 1 Mo", "CCHCHCC*": "C to 4 Mo (×3); C to 1 Mo (×2)", "CO*": "C to 4 Mo; O to 1 Mo"}, "along_the_path": {"before": {"eV_against_the_top_on_the_structures_mesh": -0.7, "parting_C7–C8_Å": 1.44, "bonded": "C to 4 Mo (×2); C to 1 Mo; C to 2 Mo (×2); C to 3 Mo; O to 1 Mo"}, "top": {"eV_against_the_top_on_the_structures_mesh": 0.0, "parting_C7–C8_Å": 2.07, "bonded": "C to 4 Mo (×2); C to 1 Mo; C to 2 Mo (×2); C to 3 Mo; O to 1 Mo"}, "after": {"eV_against_the_top_on_the_structures_mesh": -0.04, "parting_C7–C8_Å": 2.44, "bonded": "C to 4 Mo (×2); C to 1 Mo; C to 2 Mo (×2); C to 3 Mo; O to 1 Mo"}}, "at_the_top": {"bonds_to_the_slab_Å": {"C1–Mo(s)": [2.2, 2.21, 2.23, 2.23], "C2–Mo(s)": [2.24], "C4–Mo(s)": [2.54, 2.63], "C6–Mo(s)": [2.06, 2.21], "C7–Mo(s)": [2.12, 2.2, 2.21, 2.37], "C8–Mo(s)": [2.15, 2.23, 2.43], "O9–Mo(s)": [2.17]}, "own_bonds_Å": {"C1–C2": 1.44, "C2–H3": 1.1, "C2–C4": 1.45, "C4–H5": 1.1, "C4–C6": 1.44, "C6–C7": 1.42, "C8–O9": 1.26}, "bader_charge_e": -3.09, "bader_charges_e": {"C1": -0.88, "C2": -0.16, "H3": 0.04, "C4": -0.14, "H5": 0.04, "C6": -0.43, "C7": -0.75, "C8": 0.3, "O9": -1.13}, "work_function_eV": {"clean": 4.27, "with_it": 4.31}, "d_band_centre_of_the_bonded_atoms_when_clean_eV": -0.17, "largest_move_of_a_slab_atom_Å": 0.27, "wavenumbers_cm-1": "119i 191 218 247 266 288 339 359 366 383 405 461 474 497 584 680 738 794 875 1025 1136 1250 1280 1339 1373 2984 2997", "structure_Å": "C1 0.00 0.00 0.56; C2 0.37 -0.78 1.71; H3 0.80 -0.27 2.59; C4 0.32 -2.23 1.75; H5 0.96 -2.72 2.50; C6 -0.73 -3.02 1.17; C7 -0.76 -4.30 0.53; C8 -0.92 -6.29 1.06; O9 -1.88 -6.41 1.87; Mo(s) -0.61 -0.68 -1.45; Mo(s) 1.18 1.39 -0.68; Mo(s) -1.39 1.68 0.05; Mo(s) 1.88 -1.12 0.09; Mo(s) 0.39 -3.05 -0.74; Mo(s) -2.41 -2.66 0.05; Mo(s) -1.46 -5.02 -1.44; Mo(s) 0.93 -5.65 0.18; Mo(s) -0.60 -7.57 -0.73; Mo(s) -3.08 -6.89 0.14"}}, "run_times": ["a search for a fragment's poses with the learned potential PET-MAD (93 atoms): 1,198 s on 16 vCPUs (Intel Xeon).", "a search for a step's saddles with the learned potential PET-MAD (93 atoms): 749 s on 16 vCPUs (Intel Xeon).", "rev-vdW-DF2 search for a saddle and its ends in our DFT code, with the learned potential PET-MAD choosing the steps (93 atoms): 812 s on 16 vCPUs (AMD EPYC).", "rev-vdW-DF2 relaxation of a slab in our DFT code (84 atoms): 71 s on 16 vCPUs (Intel Xeon).", "rev-vdW-DF2 single point on a slab in our DFT code, with a search for lower electronic states, 3 runs (84 to 93 atoms): 55 to 929 s each on 16 vCPUs (AMD EPYC, Intel Xeon).", "r²SCAN+rVV10 single point on a slab in our DFT code, with a search for lower electronic states, 2 runs (84 to 93 atoms): 183 to 230 s each on 16 vCPUs (AMD EPYC).", "optB88-vdW single point on a slab in our DFT code, with a search for lower electronic states, 2 runs (84 to 93 atoms): 81 to 217 s each on 16 vCPUs (Intel Xeon).", "RPBE single point on a slab in our DFT code, with a search for lower electronic states, 2 runs (84 to 93 atoms): 65 to 168 s each on 16 vCPUs (AMD EPYC, Intel Xeon).", "searches for saddles and their ends with a learned potential, and not DFT (93 atoms): 34 s on one shared H100.", "rev-vdW-DF2 force constants of an adsorbate by finite differences in our DFT code, 2 runs (93 atoms): 683 to 1,957 s each on 16 vCPUs (AMD EPYC, Intel Xeon)."]}